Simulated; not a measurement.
{"formula": "RbNaO", "space_group": "P4/nmm", "property": "spin–orbit splittings at the band edges", "method": {"name": "r²SCAN with spin–orbit coupling", "program": "dft", "known_error": "In our tests on 11 semiconductors with no atom heavier than tellurium, r²SCAN's split-off energies were typically 5% under the measured ones (in Carrier and Wei, arXiv:cond-mat/0403409), while its gaps are usually too narrow, and its spin splittings have had only one test against measurement (Sakano et al., arXiv:1205.3005)."}, "notes": ["The bands, and so the gap, were made self-consistent with spin–orbit coupling, with no atom moved.", "The crystal has an inversion, which with time reversal keeps every level twofold, so no band's spins are split.", "The remaining notes are on the crystal's structure and ground state.", "The gap in r²SCAN is typically 20 to 30% too narrow, by our tests."], "caution": "The crystal's structure or ground state is in some doubt; see the notes after the results.", "structure": {"origin_choice": 2, "cell": {"a": 4.05, "c": 6.498}, "sites": [["Rb", "2c", 0.25, 0.25, 0.357], ["Na", "2a", 0.75, 0.25, 0], ["O", "2c", 0.25, 0.25, 0.8063]], "relaxed_in": "r²SCAN", "starting_structure": "a calculated one from the Materials Project"}, "values": {"r²SCAN_gap_without_the_coupling_eV": 2.92, "r²SCAN_gap_with_the_coupling_eV": 2.9, "valence_top_at": "Z", "conduction_bottom_at": "Γ", "valence_spin_splitting_meV": 0, "valence_spin_splitting_coefficient_α_eV_Å": 0, "conduction_spin_splitting_meV": 0, "conduction_spin_splitting_coefficient_α_eV_Å": 0}, "ground_state": {"method": "r²SCAN", "program": "dft", "energy_above_hull_meV_per_atom": 0, "magnetic_order": "none"}, "notes_on_the_results": {"notes": ["Without the coupling, neither edge is a threefold level that lies clear of the other bands, so no split-off energy is given.", "The remaining notes are on the crystal's structure and ground state.", "Learned potentials relaxed some other structures of this formula and put them higher, and DFT didn't calculate them, so one may still be lower."]}, "run_times": {"this_property": ["r²SCAN+SOC single point with band energies (6 atoms, 96 k-points, with a search for the band edges over many further k-points): 5 s on 16 vCPUs (AMD EPYC)."]}}